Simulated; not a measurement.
{"formula": "Mn2Pd5Sb", "space_group": "Pbam", "property": "Mössbauer parameters", "of": {"nucleus": "121Sb"}, "method": {"name": "r²SCAN", "program": "dft", "known_error": "In our tests its isomer shifts missed 16 measured ones by 0.5 mm/s on average, and its quadrupole couplings missed 83 measured ones of various elements, three of them Sb's, by 10% in the median."}, "notes": ["The parameters are for atoms at rest. Velocities are for the γ ray of 37.13 keV. The coupling is eQVzz, for the ground level's tabulated quadrupole moment Q of −543 mb (Stone, IAEA, INDC(NDS)-0833, 2021).", "The hyperfine field rests on the calculated magnetic order, leaves out its orbital and dipolar parts, and isn't given as a value. At Sb in Pd₂MnSb it was 15% too large (Phys. Rev. C 13, OSTI 7362589).", "The isomer shift is against InSb, from the density at the nucleus by a straight line that is fitted to the measured shifts of 16 sites. In our tests that line put InSb itself at +0.47 mm/s, and not at zero. How well it ranks similar crystals hasn't been tested.", "Spin–orbit coupling is left out, which can move the gradients at and beside Sb. In our tests it moved some heavy elements' by next to nothing, and Bi's in Bi₂Se₃ by over half.", "The gradients are those of the magnetic state, whose order, uneven filling of the orbitals or slight distortion can give a site a gradient or an asymmetry that the structure's symmetry forbids.", "A range runs over a site's atoms, which the magnetic state makes differ.", "The remaining notes are on the crystal's structure and ground state.", "r²SCAN can give a metal moments that are too large, or that the real one lacks, and can choose the wrong order."], "caution": "Some of these results are doubtful; see the notes after them.", "values": {"sites": {"Sb": {"isomer_shift_mm_per_s": {"from": 1.92, "to": 1.95}, "quadrupole_coupling_mm_per_s": {"from": -1.83, "to": -1.76}, "Vzz_1e21_V_per_m2": {"from": 4.01, "to": 4.18}, "asymmetry": {"from": 0.04, "to": 0.14}, "Vzz_axis": "towards a neighbouring Pd", "contact_hyperfine_field_T": null}}}, "structure": {"cell": {"a": 5.538, "b": 10.914, "c": 4.174}, "sites": [["Mn", "4g", 0.1843, 0.1418, 0], ["Pd", "2b", 0, 0, 0.5], ["Pd", "4g", 0.2045, 0.3867, 0], ["Pd", "4h", 0.0632, 0.7453, 0.5], ["Sb", "2d", 0, 0.5, 0.5]], "relaxed_in": "r²SCAN", "starting_structure": "a calculated one from the Alexandria database"}, "ground_state": {"method": "r²SCAN", "program": "dft", "energy_above_hull_meV_per_atom": 18, "magnetic_order": "antiferromagnetic"}, "notes_on_the_results": {"notes": ["At Sb, a coarser mesh of k-points changes the quadrupole coupling by 0.16 mm/s.", "At Sb the calculation gives a contact hyperfine field of size 26.9 to 33.9 T.", "By Löwdin's projections, Sb's valence shell holds 1.57 s and 3.55 p electrons, of which the p orbital along the axis of Vzz holds 1.17 electrons, and the two across it 1.19 each on average. These counts move charge from anions to cations, so they compare only between sites with like neighbours, and to about 0.03 electron. In our tests an imbalance of under 0.2 electron followed the gradient poorly. In a few test crystals an s electron was worth about −19 mm/s of shift, and a p electron +1."]}, "run_times": {"this_property": ["r²SCAN single point with electric field gradients, 2 runs (32 atoms, spin-polarised): 2.5 min (112 k-points) and 4.8 min (192 k-points) on 16 vCPUs (Intel Xeon).", "r²SCAN single point (32 atoms, 180 k-points, spin-polarised): 7.5 min on 16 vCPUs (Intel Xeon).", "Together these used 4.0 vCPU-hours."]}}